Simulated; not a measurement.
{"formula": "Ba2Ag3SnBi4", "space_group": "P-4m2", "property": "relaxed structure and formation energy", "method": {"name": "r²SCAN+rVV10", "program": "our DFT code"}, "notes": ["A learned potential took the relaxation's first steps, and DFT finished it. No distortion of lower symmetry was looked for, except any that an order of spins or orbitals brings, so the crystal may be unstable against one.", "The hull is built from a list of measured and predicted phases of these elements, in the same method. Most of those were relaxed by a learned potential and then loosely by DFT, which in a few left the potential's cell as it was.", "In our tests the cohesive energies of 22 transition metals missed by 0.4 eV per atom on average, and a compound carries its elements' errors in proportion.", "Without spin–orbit coupling, which lowers free atoms of Tl, Pb, Bi and Po, the cohesive energy is too high.", "The states at the Fermi level are averaged over about 0.1 eV.", "A label such as Ag1 counts that element's sites, in the structure's order.", "The formation energy is relative to bcc Ba, fcc Ag, grey Sn and rhombohedral Bi.", "Our list of phases has no other structure of this formula, so none was compared."], "structure": {"cell": {"a": 5.206, "c": 11.247}, "sites": [["Ba", "2g", 0, 0.5, 0.2553], ["Ag", "1a", 0, 0, 0], ["Ag", "2g", 0, 0.5, 0.6179], ["Sn", "1b", 0.5, 0.5, 0], ["Bi", "1c", 0.5, 0.5, 0.5], ["Bi", "1d", 0, 0, 0.5], ["Bi", "2g", 0, 0.5, 0.8683]], "relaxed_in": "r²SCAN+rVV10", "before_relaxation": {"source": "a calculated one from the Alexandria database", "space_group": "P-4m2", "cell": {"a": 5.254, "c": 11.564}, "sites": [["Ba", "2g", 0, 0.5, 0.2513], ["Ag", "1a", 0, 0, 0], ["Ag", "2g", 0, 0.5, 0.6211], ["Sn", "1b", 0.5, 0.5, 0], ["Bi", "1c", 0.5, 0.5, 0.5], ["Bi", "1d", 0, 0, 0.5], ["Bi", "2g", 0, 0.5, 0.8682]]}}, "values": {"formation_energy_eV_per_atom": -0.426, "energy_above_hull_meV_per_atom": 64, "cohesive_energy_eV_per_atom": 3.19, "band_gap_eV": 0.0, "states_at_fermi_level_per_eV_per_atom": 0.22, "unenhanced_sommerfeld_coefficient_mJ_per_K2_per_mol_of_atoms": 0.53, "density_g_per_cm3": 8.46, "volume_Å3_per_atom": 30.48, "magnetic_order": "none", "formation_energy_with_spin_orbit_eV_per_atom": -0.412, "band_gap_with_spin_orbit_eV": 0.0, "states_at_fermi_level_with_spin_orbit_per_eV_per_atom": 0.25, "dimensions_of_bonding": 3, "is_polar": false, "nearest_neighbours_Å": {"Ag–Bi": 2.82, "Sn–Bi": 3.0, "Ba–Bi": 3.79}, "neighbours": {"Ba": "8 Bi (4 at 3.79 and 4 at 3.93 Å), 7 Ag (2 at 3.88, 4 at 3.95 and 1 at 4.08 Å) and 2 Sn at 3.88 Å [1 more Bi at 4.35 Å]", "Ag1": "4 Bi at 3.00 Å, 4 Sn at 3.68 Å and 4 Ba at 3.88 Å", "Ag2": "5 Bi (1 at 2.82 and 4 at 2.92 Å) and 5 Ba (4 at 3.95 and 1 at 4.08 Å)", "Sn": "4 Bi at 3.00 Å, 4 Ag at 3.68 Å and 4 Ba at 3.88 Å", "Bi1 and Bi2": "4 Ag at 2.92 Å, 4 Bi at 3.68 Å and 4 Ba at 3.79 Å", "Bi3": "3 Ag (1 at 2.82 and 2 at 3.00 Å), 2 Sn at 3.00 Å and 4 Ba at 3.93 Å [1 more Ba at 4.35 Å]"}, "lowest_mixture_of_other_formulas": [{"formula": "BaBi2", "space_group": "P2_1/m", "share_of_atoms": 0.6, "formation_energy_eV_per_atom": -0.817, "structure_is_by_analogy": true}, {"formula": "Ag", "share_of_atoms": 0.3}, {"formula": "Sn", "share_of_atoms": 0.1}], "energy_above_that_mixture_meV_per_atom": 64}, "notes_on_the_results": {"notes": ["The values with spin–orbit coupling rest on a further run, with no atom moved. All the others leave it out. In our tests on six compounds, our DFT code and VASP differed by 0.01 eV per atom on average in the coupling's effect on the formation energy. The coupling's change in the states at the Fermi level is only rough, above all near a band's edge, since its tetrahedra aren't corrected for the bands' curvature.", "No lower state came from starting with parallel spins."], "on_the_method": {"known_error": "On compounds with a large volume per atom in our tests, it missed measured formation enthalpies by 0.06 eV per atom and volumes by 1.7% on average. Its competing phases and elements may have used any of our builds. Put on one zero, their energies agreed within 0.13 meV per atom in nine of ten, but about one magnetic run in fifty ended in another state."}}, "run_times": {"relaxation_and_ground_state": ["The learned potential PET-MAD, first guess at the structure, which DFT may not use (10 atoms): 10 s on 4 vCPUs (AMD EPYC).", "Our DFT code, r²SCAN+rVV10 single point, 5 runs (10 atoms): from 16 s (100 k-points, light settings) to 27 s (294 k-points) on 4 vCPUs (AMD EPYC), summing to 1.8 min.", "Our DFT code, r²SCAN+rVV10 relaxation (10 atoms, 128 k-points, 5 steps): 15 s on 16 vCPUs (AMD EPYC).", "Our DFT code, r²SCAN+rVV10 single point with band energies (10 atoms, 144 k-points, bands at 91 k-points): 18 s on 16 vCPUs (AMD EPYC).", "Our DFT code, r²SCAN+rVV10 single point with density of states (10 atoms, 64 k-points, 512-point k-mesh for the density of states): 14 s on 16 vCPUs (AMD EPYC).", "Our DFT code, r²SCAN+rVV10+SOC single point with density of states (10 atoms, 64 k-points, 512-point k-mesh for the density of states): 34 s on 16 vCPUs (AMD EPYC).", "Together these used 29 vCPU-minutes."]}}